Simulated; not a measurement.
{"formula": "Y2ZrIr3", "space_group": "P6_3/mmc", "property": "optical response and colour of a metal", "method": {"name": "r²SCAN", "program": "dft", "known_error": "In our tests on 21 metals, its reflectance near 633 nm missed the measured one by 4 percentage points in the median, but by 19 to 28 in copper, TiN and AuAl₂, and in an earlier test by 38 in VN."}, "notes": ["The spectrum is that of independent particles, without local fields or spin–orbit coupling. The free electrons' damping isn't calculated, but taken as 0.1 eV. The transitions between bands are smeared by 0.1 eV, and their lifetimes, which would smooth peaks and dips, are left out.", "A reflectance is a flat surface's at normal incidence, and the colour is that of its mirror reflection in daylight. They and ε are means over polarisations. The film is free-standing and has that mean ε, and the sunlight is AM1.5G. The sphere is far smaller than the wavelength, and a value for a range is a mean over photon energy.", "The lowest plasmon is taken as the first energy at which ε₁ rises through zero with an ε₂ under 2, or under 5 if that zero is sharp. The strongest peak of energy loss can lie far higher. Over 8 eV ε₁ often grazes zero, so the plasmon can be many eV wide, and another zero could have counted. Its energy hasn't been tested against measurement."], "structure": {"cell": {"a": 5.705, "c": 8.268}, "sites": [["Y", "4f", "1/3", "2/3", 0.0613], ["Zr", "2a", 0, 0, 0], ["Ir", "6h", 0.825, 0.65, 0.25]], "relaxed_in": "r²SCAN", "starting_structure": "a guess, made by putting other elements into another crystal's structure, and relaxing or resizing it with learned potentials"}, "values": {"unscreened_plasma_energy_of_free_electrons_eV": 2.91, "least_unscreened_plasma_energy_over_polarisations_eV": 2.35, "polarisation_of_plasmon_and_onset": "along c", "lowest_plasmon_eV": 14.58, "interband_onset_eV": null, "reflectance_percent": {"450 nm": 49, "550 nm": 53, "633 nm": 57, "650 nm": 58}, "permittivity_at_633_nm": {"ε1": -0.02, "ε2": 25}, "interband_ε2": {"0.5 eV": 79, "0.75 eV": 46, "1 eV": 27, "1.25 eV": 29, "1.5 eV": 28, "2 eV": 23, "3 eV": 14, "5 eV": 10}, "plasmonic_quality_−ε1/ε2_at_633_nm": 0.0, "colour_CIELAB": {"L*": 78, "a*": 1, "b*": 4, "C*": 4}, "sunlight_absorbed_by_an_opaque_piece_percent": 43, "daylight_through_a_10_nm_film_percent": 21, "width_of_hyperbolic_range_eV": 0.0, "absorption_of_a_small_sphere_in_water_um2_per_um3": {"400 to 700 nm": 13, "700 to 1350 nm": 4.5}, "mean_interband_ε2_from_800_to_2500_nm": 38}, "ground_state": {"method": "r²SCAN", "program": "dft", "energy_above_hull_meV_per_atom": 0, "magnetic_order": "none"}, "notes_on_the_results": {"notes": ["The free electrons' plasma energy is 2.91 eV (2.3 across c and 3.8 along c). The plasmon is given for light polarised along c, where the crystal conducts best. That polarisation's ε₁ first rises through zero at 1.06 eV, but with an ε₂ of 29 that is too damped to count as a plasmon. The lowest zero that is sharp, or has little loss, is the plasmon at 14.58 eV.", "For light polarised along c, the ε₂ of the transitions between bands is already over 1 at 0.3 eV, the lowest energy that is looked at, so no onset is given. A clear window, in which it stays under 1 just above the plasmon, is looked for only where the plasmon lies under 5 eV.", "At 633 nm, by axis, ε is 2.0 + 25i across c and −4.2 + 25i along c. Depending on the polarisation, it reflects 56% across c and 60% along c, a contrast of 4 points.", "The absorption of a small sphere of it in water has no strong, clear peak between 0.5 and 5 eV, but rises to 54 μm² per μm³ by 5 eV. The sphere's plasmon needs ε₁ near −3.5 and a small ε₂.", "From 2.48 eV to 3.23 eV, ε₁ is negative for one polarisation and positive for another, and that is the widest of several such stretches. But to count as hyperbolic it has to be larger in size than ε₂ in both, and no such range is 0.05 eV wide. Within that stretch it comes nearest at 2.64 eV, where ε is −3.6 + 20i across c and 2.6 + 11i along c."]}, "run_times": {"this_property": ["r²SCAN single point with independent-particle optics (12 atoms, 384 k-points, 215 bands, k·p interpolation between the k-points): 2.4 min on 4 vCPUs (AMD EPYC)."]}}